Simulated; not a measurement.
{"material": "amorphous Sn₄₃In₂₈Zn₁₇Ga₁₂ oxide", "family": "amorphous oxide semiconductors", "design": {"base": "Sn", "second": "Zn", "second_percent": 17, "third": "In", "third_percent": 28, "fourth": "Ga", "fourth_percent": 12}, "nominal_atomic_percent": {"Ga": 4.56, "In": 10.65, "O": 61.98, "Sn": 16.35, "Zn": 6.46}, "method": "One cell of this glass, which learned potentials quenched from the melt and DFT then relaxed. One cell's values scatter about the glass's. Springs kept the hot anions from pairing. So fast a quench leaves more disorder than a real glass has, and the composition may really crystallise or unmix. VASP then calculated the cells in r²SCAN+rVV10 at one k-point, without spin. A cell counts as relaxed if no force is over 0.15 eV/Å. A learned potential proposes how the ions follow a strain or a field, and directions in which it slides are pinned. That can leave one cell's modulus a fifth too high. The moduli are Voigt's averages, an upper bound. Neighbours are counted within 1.32 times the cation's usual distance to its three nearest anions, and their means are over the cations. The mean bond length averages each kind of bond's median. The formation energy is from the elements' crystals and molecules, whose runs had their own cutoff and k-meshes, with no correction. The electrons' responses are plain r²SCAN's. ε∞ is from our DFT code, by perturbation theory on a 3×3×3 mesh, with the cells as VASP had relaxed them. The ions' part of κ is VASP's, with Born charges from a finite field at one k-point. The spectrum is VASP's, of independent electrons on a 3×3×3 mesh, with the empty bands raised by HSE06's shift. Tauc's line is fitted where α is 30,000 to 200,000 per cm, and no gap is given where it ends well below the cells' lowest transitions. The index is at 633 nm, from our DFT code's ε∞, with that spectrum's dispersion.", "check_against_measurements": {"summary": "Against measurements on dense films and bulk glasses of oxides and oxynitrides, this method's mean error, and its root-mean-square error in a change, were: density 1% low and 5% (45 cases); Young's modulus 18% low and 21% (29 cases); index 1% high and 3% (34 cases); dielectric constant κ 3% low and 37% (76 cases); Tauc gap 13% low and 23% (31 cases, and 1 with no value). Over amorphous materials of all sorts, they were 1% high and 2% for 50 bond lengths, and 1% high and 13% for 53 coordination numbers. No formation energy or thermal conductivity was compared. Those cases had ε∞ from VASP's finite field at one k-point, so the index and κ with our DFT code's ε∞ haven't been compared with measurements.", "properties": {"density": {"bar": "met", "least_change_taken_as_resolved": "12%"}, "Young's modulus": {"bar": "missed, with an error in a change of 21% (23% among films), against a bar of 11% and 64% for predicting no change", "least_change_taken_as_resolved": "26%"}, "refractive index": {"bar": "missed, with an error in a change of 4.1% among films, against a bar of 3.5% and 19% for predicting no change", "least_change_taken_as_resolved": "7%"}, "dielectric constant κ": {"bar": "missed, with an error in a change of 37% (45% among films), against a bar of 15% and 90% for predicting no change", "least_change_taken_as_resolved": "57%"}, "mean bond length": {"bar": "missed, with an error in a change of 2.7% among films, against a bar of 2% and 22% for predicting no change", "least_change_taken_as_resolved": "4%"}, "mean coordination number": {"bar": "missed, with an error in a change of 13% (15% among films), against a bar of 10% and 69% for predicting no change", "least_change_taken_as_resolved": "17%"}}}, "atoms_in_the_cell": {"Ga": 4, "In": 10, "O": 60, "Sn": 16, "Zn": 7}, "density_g_per_cm3": 6.425, "youngs_modulus_gpa": 120.425, "mean_coordination": 5.324, "mean_bond_length_angstrom": 2.054, "formation_energy_ev_per_atom": -1.78, "static_dielectric_constant": 15.053, "refractive_index": 2.123, "bulk_modulus_gpa": 117.335, "shear_modulus_gpa": 45.309, "electronic_dielectric_constant": 4.27, "hse06_gap_between_levels_at_gamma_ev": 2.289, "failures": [], "structure_from_the_learned_potential": {"cubic_cell_side_angstrom": 10.731, "positions_angstrom": {"Ga": [[1.472, 2.063, 10.178], [7.632, 0.409, 2.986], [10.322, 2.087, 7.578], [7.699, 3.541, 8.791]], "In": [[2.076, 9.755, 5.024], [6.522, 10.688, 8.997], [0.406, 4.414, 2.259], [3.649, 3.3, 3.427], [4.385, 1.067, 5.962], [7.777, 3.717, 3.974], [8.016, 0.559, 6.228], [3.184, 5.149, 0.255], [7.686, 5.616, 1.287], [10.48, 5.713, 5.469]], "O": [[7.12, 6.719, 10.27], [0.235, 8.548, 4.923], [10.48, 2.279, 2.534], [1.939, 3.003, 4.765], [5.231, 2.677, 4.867], [6.942, 5.059, 5.399], [5.489, 9.254, 10.117], [2.077, 3.865, 9.713], [1.722, 6.05, 6.443], [1.067, 6.541, 9.217], [5.982, 1.777, 9.817], [8.987, 4.249, 2.202], [9.772, 0.713, 0.409], [1.085, 0.318, 3.681], [5.548, 7.689, 4.697], [2.301, 7.102, 0.95], [8.26, 7.609, 1.868], [5.253, 7.672, 1.572], [4.487, 5.95, 7.005], [0.671, 9.565, 0.014], [6.357, 4.314, 2.339], [3.075, 8.42, 6.429], [7.943, 9.942, 10.348], [8.781, 6.584, 4.272], [0.248, 8.409, 2.191], [2.808, 8.941, 9.167], [10.569, 5.654, 0.539], [3.851, 3.061, 7.169], [7.445, 1.734, 1.736], [0.452, 3.716, 7.518], [7.803, 1.552, 4.416], [0.722, 5.842, 3.661], [4.52, 2.005, 1.987], [6.804, 7.327, 7.569], [3.13, 1.244, 9.639], [6.079, 0.42, 7.026], [0.535, 9.164, 7.854], [8.666, 10.063, 7.83], [3.522, 9.68, 1.544], [6.487, 9.844, 2.425], [3.956, 4.987, 4.674], [8.167, 9.073, 5.172], [9.039, 4.98, 8.769], [4.031, 6.605, 9.764], [10.2, 1.056, 6.037], [2.49, 0.466, 6.526], [10.545, 3.1, 10.467], [6.251, 4.303, 8.047], [7.715, 3.652, 10.663], [1.683, 1.283, 1.104], [4.092, 10.428, 4.36], [9.269, 10.281, 2.838], [4.829, 4.044, 10.472], [8.498, 2.161, 7.907], [9.573, 8.014, 9.767], [2.462, 4.26, 1.973], [3.081, 7.982, 3.827], [9.776, 3.73, 4.915], [9.322, 6.957, 6.823], [0.454, 1.008, 8.832]], "Sn": [[5.258, 4.239, 6.211], [7.314, 7.151, 5.589], [5.942, 2.859, 0.879], [0.225, 2.036, 4.471], [4.762, 9.006, 3.129], [0.352, 10.688, 1.802], [3.822, 8.317, 0.06], [0.408, 7.562, 0.261], [9.883, 10.119, 9.467], [9.416, 8.374, 3.542], [6.925, 8.599, 0.71], [0.251, 4.704, 9.35], [1.913, 7.679, 7.846], [8.414, 6.88, 8.65], [9.114, 2.512, 0.977], [3.74, 6.833, 5.385]], "Zn": [[4.334, 2.728, 9.043], [1.709, 7.197, 2.853], [9.877, 8.926, 6.515], [2.191, 3.958, 6.539], [2.266, 10.661, 8.358], [3.533, 0.753, 0.889], [5.504, 6.098, 8.698]]}}, "structure_relaxed_by_dft": {"cubic_cell_side_angstrom": 10.703, "positions_angstrom": {"Ga": [[1.494, 2.066, 10.149], [7.609, 0.399, 2.978], [10.293, 2.086, 7.541], [7.519, 3.35, 8.842]], "In": [[2.065, 9.732, 5.026], [6.502, 10.672, 8.959], [0.403, 4.393, 2.245], [3.659, 3.314, 3.397], [4.367, 1.088, 5.929], [7.742, 3.684, 3.988], [7.999, 0.511, 6.198], [3.158, 5.152, 0.23], [7.698, 5.615, 1.311], [10.44, 5.656, 5.477]], "O": [[7.083, 6.707, 10.253], [0.231, 8.523, 4.916], [10.447, 2.237, 2.537], [1.959, 2.987, 4.738], [5.251, 2.684, 4.834], [6.927, 5.056, 5.382], [5.446, 9.302, 10.125], [2.075, 3.866, 9.644], [1.737, 6.047, 6.424], [1.053, 6.524, 9.205], [6.141, 1.915, 9.667], [8.962, 4.225, 2.247], [9.748, 0.72, 0.388], [1.105, 0.307, 3.666], [5.524, 7.655, 4.671], [2.282, 7.072, 0.948], [8.248, 7.607, 1.859], [5.23, 7.637, 1.561], [4.481, 5.948, 6.982], [0.666, 9.538, 0.014], [6.322, 4.328, 2.359], [3.086, 8.419, 6.431], [7.915, 9.934, 10.317], [8.753, 6.563, 4.252], [0.247, 8.37, 2.191], [2.803, 8.952, 9.16], [10.489, 5.645, 0.548], [3.842, 3.053, 7.125], [7.41, 1.716, 1.712], [0.442, 3.727, 7.466], [7.781, 1.539, 4.41], [0.719, 5.795, 3.673], [4.523, 2.001, 1.964], [6.794, 7.321, 7.548], [3.189, 1.255, 9.624], [6.053, 0.431, 6.996], [0.545, 9.142, 7.843], [8.644, 9.991, 7.798], [3.481, 9.642, 1.569], [6.459, 9.805, 2.418], [3.948, 4.984, 4.644], [8.118, 9.062, 5.138], [8.982, 4.904, 8.751], [3.996, 6.61, 9.702], [10.178, 1.019, 6.016], [2.474, 0.495, 6.503], [10.554, 3.116, 10.498], [6.237, 4.315, 8.009], [7.713, 3.7, 10.69], [1.697, 1.271, 1.098], [4.092, 10.407, 4.352], [9.252, 10.255, 2.818], [4.809, 4.042, 10.447], [8.475, 2.096, 7.901], [9.526, 7.984, 9.738], [2.452, 4.233, 1.94], [3.057, 7.964, 3.825], [9.748, 3.684, 4.928], [9.312, 6.91, 6.811], [0.479, 1.023, 8.808]], "Sn": [[5.248, 4.243, 6.187], [7.285, 7.135, 5.568], [5.941, 2.896, 0.895], [0.245, 2.014, 4.468], [4.742, 8.969, 3.13], [0.355, 10.665, 1.794], [3.802, 8.303, 0.07], [0.381, 7.542, 0.27], [9.861, 10.09, 9.43], [9.396, 8.353, 3.537], [6.903, 8.585, 0.701], [0.218, 4.69, 9.312], [1.935, 7.666, 7.854], [8.389, 6.801, 8.628], [9.092, 2.507, 0.989], [3.701, 6.816, 5.378]], "Zn": [[4.315, 2.767, 8.998], [1.701, 7.15, 2.852], [9.858, 8.878, 6.512], [2.191, 3.967, 6.505], [2.273, 10.661, 8.332], [3.541, 0.731, 0.891], [5.501, 6.1, 8.681]]}}, "run_times": ["r²SCAN response to a field in our DFT code, 4 runs (97 to 100 atoms): 27 to 39 s each on one H100."]}